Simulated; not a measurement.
{"series": "the O 1s line of O that is bonded to two Hf and one Ti at an interface, from that of the monoclinic HfO₂(001) there, by the stack", "what_changes": "the stack, and the atom's own place and strain", "about": "These values are gathered from the members' own records, and the series may have further members that aren't given here. A pair of members is compared in the methods that have both. The methods disagree on it if two put it in opposite orders, each by more than any stated margin, and it's otherwise too close to tell if one is within that margin. Signs are counted likewise. A percentage is null where the mean size is within the margin. Agreement between methods doesn't show that they're right.", "quantities": [{"quantity": "its shift, in eV", "methods_and_checks": ["XPS binding energies by ΔSCF in VASP 6.6.1, with plane waves to 420 eV and PAW potentials, in the meta-GGA r²SCAN, the meta-GGA LAK and the GGA PBEsol, each self-consistent. A binding energy is the total energy with one core electron taken from one atom, less the ground state's, with the atoms held. The valence electrons relax about the hole. The hole is spherical and has no spin, and the other core electrons are frozen, so there are no multiplets, spin–orbit splittings, satellites or widths. The structures were relaxed beforehand in our DFT code's r²SCAN. The runs have the one k-point (¼, ¼, 0), 0.2 eV of Gaussian smearing and no spin. The electron goes to the Fermi level, so the cell stays neutral. The hole's periodic images are removed by this study's own model of a Gaussian charge between grounded plates, with the oxide's calculated optical permittivity. The metal's electrons screen the hole, partly on its own atom, whose gain is counted in the bands within about 1 eV of the Fermi level. Holes are made only in the metal and within about 5.5 Å of it, since in so small a cell a further one and its images can pull the oxide's conduction band down to the Fermi level. Each binding energy is calculated as a difference from the same line in a gas, and put on an absolute scale by the measured O 1s at 539.9 eV in H₂O (as given in Huang, J. Chem. Theory Comput., 20, 7990, 2024). A shift uses no measured value. Against measurements, this study's HSE06 values (r²SCAN's at metals) were off on average by 0.32 eV (28.4%) in 55 shifts of atoms at interfaces or defects (with the right sign in 50 of the 51 of 0.3 eV or more), 0.33 eV (12.1%) in 16 shifts between layers (with the right sign in 16 of the 16 of 0.3 eV or more) and 0.42 eV (42% of a typical shift of 1 eV) in 38 lines counted from another element's or from a metal's Fermi level. Our marks are 25% with nine right signs in ten for each of the first two groups, and 0.5 eV for the third. By those, the first misses. Without GeO₂'s values, whose miss led us to change Ge's PAW file, the first group was 0.29 eV (26.6%) off, and the first misses. 49 more measured values have no calculated one. A measured peak's assignment to a bonding is itself often inferred, and some were measured on another shell, as Ga's and Ge's 3d. Of the shifts in the first two groups, O's 12 were 0.50 eV (32.1%) off. As a test of the frozen core, HSE06's shifts between gas molecules were set against all-electron ΔSCF in PySCF: O 1s was, on average over 15 shifts, 0.02 eV (1%) off. Each value is one atom's, in one small model, and atoms of one bonding differ by a few tenths of an eV in a glass. The core is frozen but for the hole."], "members": [{"member": "O149 in a stack of monoclinic HfO₂(001) between TiN(111) electrodes, 2.1 Å into the monoclinic HfO₂(001) from the electrode's outer plane at interface 1", "note": "At a gate the oxide's mean line has the screening of up to three holes, which the metal screens unevenly, so it's uncertain by a few tenths of an eV.", "r²SCAN": -0.5, "LAK": -0.54, "PBEsol": -0.42}, {"member": "O276 in a stack of monoclinic HfO₂(001) between Ti₃AlC(001) electrodes, 1.8 Å into the monoclinic HfO₂(001) from the electrode's outer plane at interface 2", "note": "At a gate the oxide's mean line has the screening of up to three holes, which the metal screens unevenly, so it's uncertain by a few tenths of an eV.", "r²SCAN": -0.72, "LAK": -0.79, "PBEsol": -0.65}], "agreement": {"margin": 0.1, "all methods": {"on_each_member's_sign": {"agree": 2, "disagree": 0}, "on_each_pair's_order": {"agree": 1, "disagree": 0}}, "LAK against r²SCAN": {"on_each_member's_sign": {"agree": 2, "disagree": 0}, "on_each_pair's_order": {"agree": 1, "disagree": 0}, "mean_difference": -0.055, "mean_absolute_difference_as_percent_of_the_mean_size": 9.0, "mean_absolute_difference_in_changes_between_members_as_percent_of_their_mean_size": 13.6}, "PBEsol against r²SCAN": {"on_each_member's_sign": {"agree": 2, "disagree": 0}, "on_each_pair's_order": {"agree": 1, "disagree": 0}, "mean_difference": 0.075, "mean_absolute_difference_as_percent_of_the_mean_size": 12.3, "mean_absolute_difference_in_changes_between_members_as_percent_of_their_mean_size": 4.5}}}]}